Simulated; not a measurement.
{"formula": "C12H14CoN4O4S2", "space_group": "P-1", "property": "relaxed structure and formation energy", "method": {"name": "r²SCAN+rVV10", "program": "dft", "known_error": "On molecular and organic crystals with hydrogen in our tests, none with a Hubbard U, it put 14 formation energies 0.1 eV per atom below their measured enthalpies, and made volumes 5% too small, on average. Its competing phases and elements may have used any of our builds. Put on one zero, their energies agreed within 0.13 meV per atom in nine of ten, but about one magnetic run in fifty ended in another state."}, "notes": ["The hull is built from a list of measured and predicted phases of these elements, in the same method. Most of those were relaxed by a learned potential and then loosely by DFT, which in a few left the potential's cell as it was.", "In our tests the cohesive energies of 22 transition metals missed by 0.4 eV per atom on average, and a compound carries its elements' errors in proportion.", "The formation energy leaves out zero-point energy, which matters with so much hydrogen.", "The cohesive energy is relative to free atoms, and not to free molecules.", "An organic compound can lie far above the hull and still keep, since its bonds change only over high barriers.", "The groups are judged by their atoms' distances, and leave out bonds to metals.", "A label such as C1 counts that element's sites, in the structure's order.", "Our list of phases has no other structure of this formula, so none was compared.", "Without a U, the gap in r²SCAN+rVV10 of a compound with moments on an open d shell can be several times too narrow.", "r²SCAN+rVV10 can choose the wrong magnetic order, or give one to a crystal that really has none."], "caution": "Some of these results are doubtful; see the notes after them.", "structure": {"cell": {"a": 5.436, "b": 10.962, "c": 13.431, "alpha": 87.34, "beta": 79.2, "gamma": 88.89}, "sites": [["Co", "2i", 0.0351, 0.2218, 0.4025], ["C", "2i", 0.0391, 0.2331, 0.1658], ["C", "2i", 0.1353, 0.5004, 0.2756], ["C", "2i", 0.1461, 0.9515, 0.2745], ["C", "2i", 0.1437, 0.5795, 0.1922], ["C", "2i", 0.1726, 0.8974, 0.1824], ["C", "2i", 0.2545, 0.2521, 0.5965], ["C", "2i", 0.3558, 0.5842, 0.1162], ["C", "2i", 0.3922, 0.9119, 0.1115], ["C", "2i", 0.4196, 0.0168, 0.8651], ["C", "2i", 0.4442, 0.4934, 0.8743], ["C", "2i", 0.4533, 0.9628, 0.7728], ["C", "2i", 0.461, 0.5736, 0.7913], ["O", "2i", 0.2385, 0.914, 0.5548], ["O", "2i", 0.2529, 0.6458, 0.5602], ["O", "2i", 0.3027, 0.0725, 0.384], ["O", "2i", 0.3232, 0.3477, 0.3612], ["N", "2i", -0.0003, 0.2248, 0.2553], ["N", "2i", 0.1232, 0.2263, 0.5405], ["N", "2i", 0.3328, 0.0193, 0.2949], ["N", "2i", 0.3316, 0.425, 0.2818], ["H", "2i", -0.0203, 0.4925, 0.3389], ["H", "2i", -0.0164, 0.9447, 0.3344], ["H", "2i", -0.019, 0.6374, 0.1897], ["H", "2i", 0.0186, 0.844, 0.1681], ["H", "2i", 0.25, 0.9643, 0.4918], ["H", "2i", 0.2452, 0.0021, 0.918], ["H", "2i", 0.2739, 0.4927, 0.9309], ["H", "2i", 0.3083, 0.6517, 0.4868], ["H", "2i", 0.3163, 0.6379, 0.7781], ["H", "2i", 0.318, 0.905, 0.7491], ["H", "2i", 0.3656, 0.6469, 0.0509], ["H", "2i", 0.4076, 0.6514, 0.5883], ["H", "2i", 0.4066, 0.9073, 0.5714], ["H", "2i", 0.4181, 0.8685, 0.0395], ["S", "2i", 0.0799, 0.246, 0.0433], ["S", "2i", 0.4371, 0.2849, 0.6739]], "relaxed_in": "r²SCAN+rVV10", "before_relaxation": {"source": "a measured one from the Crystallography Open Database", "space_group": "P-1", "cell": {"a": 5.477, "b": 11.326, "c": 13.726, "alpha": 86.37, "beta": 78.98, "gamma": 88.92}, "sites": [["Co", "2i", 0.0534, 0.2178, 0.3978], ["C", "2i", 0.0445, 0.231, 0.1641], ["C", "2i", 0.1527, 0.4981, 0.2758], ["C", "2i", 0.1582, 0.9496, 0.2765], ["C", "2i", 0.1607, 0.5765, 0.196], ["C", "2i", 0.1829, 0.8957, 0.188], ["C", "2i", 0.2592, 0.2509, 0.5925], ["C", "2i", 0.3655, 0.5812, 0.1209], ["C", "2i", 0.3957, 0.9129, 0.1176], ["C", "2i", 0.4255, 0.0159, 0.8635], ["C", "2i", 0.4444, 0.4955, 0.8734], ["C", "2i", 0.4564, 0.9612, 0.7753], ["C", "2i", 0.4601, 0.5761, 0.7936], ["O", "2i", 0.2303, 0.9132, 0.5564], ["O", "2i", 0.2376, 0.6553, 0.5647], ["O", "2i", 0.3097, 0.0728, 0.3796], ["O", "2i", 0.3345, 0.3445, 0.3579], ["N", "2i", 0.0137, 0.2223, 0.2504], ["N", "2i", 0.1439, 0.2217, 0.5358], ["N", "2i", 0.338, 0.0191, 0.2929], ["N", "2i", 0.3411, 0.4222, 0.2794], ["H", "2i", 0.0161, 0.4972, 0.3278], ["H", "2i", 0.0158, 0.9375, 0.325], ["H", "2i", 0.0267, 0.6273, 0.1925], ["H", "2i", 0.0565, 0.8482, 0.176], ["H", "2i", 0.2685, 0.9367, 0.5067], ["H", "2i", 0.2804, 0.0038, 0.9106], ["H", "2i", 0.3034, 0.4934, 0.9234], ["H", "2i", 0.3119, 0.6548, 0.5025], ["H", "2i", 0.331, 0.6299, 0.7905], ["H", "2i", 0.3347, 0.9108, 0.7633], ["H", "2i", 0.3736, 0.6359, 0.0669], ["H", "2i", 0.3767, 0.6601, 0.5884], ["H", "2i", 0.3951, 0.9039, 0.576], ["H", "2i", 0.4166, 0.8761, 0.0578], ["S", "2i", 0.0767, 0.2447, 0.0438], ["S", "2i", 0.4269, 0.2885, 0.6713]]}}, "values": {"formation_energy_eV_per_atom": -0.185, "energy_above_hull_meV_per_atom": 311, "cohesive_energy_eV_per_atom": 4.7, "band_gap_eV": 1.63, "gap_is_direct": true, "least_direct_gap_eV": 1.63, "density_g_per_cm3": 1.7, "volume_Å3_per_atom": 10.61, "magnetic_order": "ferromagnetic", "kind_of_order_is_decided_in_this_method": false, "net_moment_μB_per_formula_unit": 3.0, "covalent_groups_of_non_metals_per_formula_unit": {"CNS": 2, "C5H5NO": 2, "H2O": 2}, "dimensions_of_bonding": 0, "is_polar": false, "nearest_neighbours_Å": {"O–H": 0.97, "C–H": 1.08, "C–N": 1.18, "O–N": 1.33, "C–S": 1.62, "Co–N": 2.0}, "neighbours": {"Co": "2 N at 2.00 and 2.02 Å and 4 O at 2.09 to 2.16 Å [CoN₂O₄ octahedron, angles 84 to 95°]", "C1 and C6": "1 N at 1.18 Å and 1 S at 1.62 Å (N–C–S 177 to 179°)", "C2, C3, C11 and C12": "1 H at 1.08 Å, 1 N at 1.35 Å and 1 C at 1.38 Å (N–C–C 120°)", "C4, C5, C7, C8, C9 and C10": "1 H at 1.08 Å and 2 C at 1.38 to 1.39 Å (C–C–C 119 to 120°)", "O1 and O2": "2 H at 0.97 to 0.99 Å (105 to 108° apart) and 1 Co at 2.11 to 2.12 Å", "O3 and O4": "1 N at 1.33 to 1.34 Å and 1 Co at 2.09 to 2.16 Å (N–O–Co 115 to 122°)", "N1 and N2": "1 C at 1.18 Å and 1 Co at 2.00 to 2.02 Å (C–N–Co 153 to 164°)", "N3 and N4": "1 O at 1.33 to 1.34 Å and 2 C at 1.35 Å", "H1, H2, H3, H4, H6, H7, H9, H10, H11 and H14": "1 C at 1.08 Å", "H5 and H13": "1 O at 0.98 Å, facing 1 O at 1.81 Å (O–H···O 167 to 171°)", "H8": "1 O at 0.97 Å, facing 1 S at 2.42 Å (O–H···S 158°)", "H12": "1 O at 0.99 Å, facing 1 O at 1.72 Å (O–H···O 177°)", "S1 and S2": "1 C at 1.62 Å"}, "lowest_mixture_of_other_formulas": [{"formula": "NH4CH2O2N", "space_group": "Ibam", "share_of_atoms": 0.396, "formation_energy_eV_per_atom": -0.731, "structure_is_from": "the Materials Project"}, {"formula": "C", "share_of_atoms": 0.279}, {"formula": "(NH4)2CO3·H2O", "space_group": "Pnma", "share_of_atoms": 0.153, "formation_energy_eV_per_atom": -0.855, "structure_is_from": "OQMD"}, {"formula": "(NH4)2S", "space_group": "Fm-3m", "share_of_atoms": 0.099, "formation_energy_eV_per_atom": -0.377, "structure_is_from": "OQMD"}, {"formula": "CoS2", "space_group": "Pa-3", "share_of_atoms": 0.041, "formation_energy_eV_per_atom": -0.504, "structure_is_from": "the Materials Project"}, {"formula": "Co3S4", "space_group": "Fd-3m", "share_of_atoms": 0.032, "formation_energy_eV_per_atom": -0.559, "structure_is_from": "the Materials Project"}], "energy_above_that_mixture_meV_per_atom": 311}, "measured": ["Measured at 298 K: a = 5.477 Å, b = 11.326 Å, c = 13.726 Å, α = 86.37°, β = 78.98° and γ = 88.92° (Acta Crystallographica E, 2005; COD 2205994). The relaxed volume is 5.8% smaller. In the measured cell, the relaxed fractional coordinates put every atom but H within 0.15 Å of its measured place, and every H within 0.39 Å. A measured place of H is often rough, above all where it was found with X-rays, which hardly see H and put it too near the atom that it is bonded to."], "notes_on_the_results": {"notes": ["DFT reaches this structure both by itself and after a learned potential has taken the relaxation's first steps. No distortion of lower symmetry was looked for, except any that an order of spins or orbitals brings, so the crystal may be unstable against one.", "Another state ties with parallel spins, which are shown by convention.", "The lowest orders that were compared lie within 1 meV per magnetic atom of each other, so in this method the crystal would order only below about 10 K, if at all, unless other pairs of spins couple more strongly.", "Its volume ends 6% smaller than in the measured structure from which it began. The calculation leaves out thermal and zero-point expansion.", "The strongest bonds, judged by their lengths, form separate CoC₁₂O₄N₄H₁₄S₂ groups, and the shortest contact between those is O–H at 1.72 Å. Between atoms other than H it is O–O at 2.71 Å.", "The formation energy is relative to ferromagnetic fcc Co (lower in r²SCAN+rVV10 than its usual form), graphite, O₂ molecules, N₂ molecules, H₂ molecules and orthorhombic S₈.", "The magnetic order is undecided, since the lowest states are too close to rank with confidence.", "The band gap is direct, at the zone-boundary point k = (0.5, 0, 0). Both edges of the gap belong to the minority spin. The valence bands are as high at the zone-boundary point k = (0, 0.5, 0.5), to within 0.01 eV. Here k is in the reciprocal axes of the conventional cell."]}, "run_times": {"relaxation_and_ground_state": ["The learned potential PET-OMat, first guess at the structure, which DFT may not use (74 atoms): 37 s on 4 vCPUs (Intel Xeon).", "r²SCAN+rVV10 single point, 24 runs: from 12 s (74 atoms, 12 k-points, light settings) to 64 s (148 atoms, 6 k-points, spin-polarised, light settings) on 16 vCPUs, summing to 12 min.", "r²SCAN+rVV10 relaxation, 6 runs (spin-polarised): from 35 s (74 atoms, 8 k-points, 8 steps) to 3.3 min (148 atoms, 32 k-points, 2 steps) on 16 vCPUs, summing to 11 min.", "r²SCAN+rVV10 single point with band energies, 2 runs (74 atoms, 64 k-points, spin-polarised): 2.9 min (bands at 60 k-points) and 3.2 min (bands at 62 k-points) on 16 vCPUs (Intel Xeon).", "Together these used 7.8 vCPU-hours."]}}